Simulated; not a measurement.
{"formula": "Ba3NpP2N6", "space_group": "P-3m1", "property": "magnetic ground state among collinear orders", "method": {"name": "r²SCAN", "program": "dft", "known_error": "On compounds of Ce, Yb and the actinides in our tests, it told rightly whether a magnet has a net moment or is an antiferromagnet in 29 of 41, and gave moments to 30 of 43 that have no magnetic order."}, "notes": ["The moments are spins alone, and a site's is that within a sphere whose radius is about 0.4 of its atom's shortest bond.", "The values with spin–orbit coupling rest on a further run, with no atom moved and the spins started along c. All the others leave it out. A small change in an actinide's spin doesn't show that the coupling matters little.", "A partly filled 5f shell has several states in r²SCAN, and a calculation can end in one that is up to 0.1 eV per atom above the lowest, with another gap and another ranking of the magnetic orders.", "The moments on neptunium are the spins alone, without the orbital moment, which opposes the spin and is usually as large or larger. The real moments on neptunium, and their order, may be quite different, or they may vanish.", "r²SCAN puts the filled 5f levels of neptunium too high and the empty ones too low, so the real gap may be much wider than r²SCAN's.", "With spin–orbit coupling a gap in r²SCAN is usually too narrow, so it needn't be nearer the real one than the gap without."], "caution": "Some of these results are doubtful; see the notes after them.", "structure": {"cell": {"a": 5.847, "c": 7.091}, "sites": [["Ba", "1a", 0, 0, 0], ["Ba", "2d", "1/3", "2/3", 0.3203], ["Np", "1b", 0, 0, 0.5], ["P", "2d", "1/3", "2/3", 0.7681], ["N", "6i", 0.1781, 0.8219, 0.6824]], "relaxed_in": "r²SCAN", "starting_structure": "a calculated one from the Alexandria database"}, "values": {"magnetic_order": "antiferromagnetic", "kind_of_order_is_decided_in_this_method": true, "net_moment_μB_per_formula_unit": 0.0, "site_moments_μB": {"Np": [1.47, -1.47], "N": [0.04, -0.04]}, "with_spin_orbit": {"sizes_of_spin_moments_μB": {"Np": 1.31}}, "without_it_on_the_same_k_points": {"sizes_of_spin_moments_μB": {"Np": 1.47}}, "list_of_orders": [{"order": "the ground state's order (spins opposed in 2/3 of the Np–Np pairs at 5.84 Å and all at 7.09 Å)", "energy_meV_per_magnetic_atom": -10.8}, {"order": "spins opposed in 2/3 of the Np–Np pairs at 5.84 Å and none at 7.09 Å", "energy_meV_per_magnetic_atom": -10.2}, {"order": "spins opposed in none of the Np–Np pairs at 5.84 Å and all at 7.09 Å", "energy_meV_per_magnetic_atom": -1.8}, {"order": "parallel spins", "energy_meV_per_magnetic_atom": 0}]}, "ground_state": {"method": "r²SCAN", "program": "dft", "energy_above_hull_meV_per_atom": 86}, "notes_on_the_results": {"notes": ["By their coarse meshes of k-points, the list's energies can be several meV off.", "Spins are opposed in 2/3 of the Np–Np pairs at 5.85 Å and in all at 7.09 Å. The spins form alternating (011) layers, 4.1 Å apart.", "This is the lowest state found from five collinear starts. The list's distances and energies, per Np, are from rougher runs with fewer k-points, on the structure relaxed from parallel spins. With the two compared states relaxed and with the full k-points, this state lies 12.0 meV per Np below parallel spins. The list leaves out the state without moments, which lies at +706."]}}